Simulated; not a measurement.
{"formula": "Ra2Sn", "space_group": "Fm-3m", "property": "spin–orbit splittings at the band edges", "method": {"name": "r²SCAN with spin–orbit coupling", "program": "dft", "known_error": "In our tests on 11 semiconductors with no atom heavier than tellurium, r²SCAN's split-off energies were typically 5% under the measured ones (in Carrier and Wei, arXiv:cond-mat/0403409), while its gaps are usually too narrow, and its spin splittings have had only one test against measurement (Sakano et al., arXiv:1205.3005)."}, "notes": ["The bands, and so the gap, were made self-consistent with spin–orbit coupling, with no atom moved.", "The crystal has an inversion, which with time reversal keeps every level twofold, so no band's spins are split.", "The remaining notes are on the crystal's structure and ground state.", "Nearly all the compounds of Ra from which the hull is built are copies of like elements' compounds, so a missing competing phase is likelier than usual."], "caution": "The crystal's structure or ground state is in some doubt; see the notes after the results.", "values": {"r²SCAN_gap_without_the_coupling_eV": 0.19, "r²SCAN_gap_with_the_coupling_eV": 0.15, "valence_top_at": "X", "conduction_bottom_at": "Γ", "valence_spin_splitting_meV": 0, "valence_spin_splitting_coefficient_α_eV_Å": 0, "conduction_spin_splitting_meV": 0, "conduction_spin_splitting_coefficient_α_eV_Å": 0}, "structure": {"cell": {"a": 8.656}, "sites": [["Ra", "8c", 0.25, 0.25, 0.25], ["Sn", "4a", 0, 0, 0]], "relaxed_in": "r²SCAN", "starting_structure": "a guess, made by putting other elements into another crystal's structure, with its cell estimated from like compounds, by learned potentials and a fit to DFT's volumes"}, "ground_state": {"method": "r²SCAN", "program": "dft", "energy_above_hull_meV_per_atom": 32, "magnetic_order": "none"}, "notes_on_the_results": {"notes": ["Without the coupling, neither edge is a threefold level that lies clear of the other bands, so no split-off energy is given.", "The remaining notes are on the crystal's structure and ground state.", "The crystal lies 32 meV per atom above another structure of this formula, one built by analogy with a form of Ba₂Sn, in space group Pnma.", "In r²SCAN, a gap as narrow as this crystal's is often half the real one, or less."]}, "run_times": {"this_property": ["r²SCAN+SOC single point with band energies (3 atoms, 5×5×5 k-mesh, with a search for the band edges over many further k-points): 17 s on 16 vCPUs (AMD EPYC)."]}}